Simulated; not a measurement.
{"formula": "Ba2CuCl6", "space_group": "P2_1/c", "property": "orbital make-up of the electronic states", "method": {"name": "r²SCAN+U+rVV10 (U = 3 eV on Cu), with Löwdin's projections of the states", "program": "our DFT code", "known_error": "In our tests on eleven compounds of Cr to Ni, VASP's U, which acts on other orbitals than our DFT code's, gave the d states 1 to 9 points more of the valence edge, in one made the lowest empty state another band's, and moved the d states' centre up by up to 0.4 eV and the anion's p down by up to 0.6 in the five where those were compared, while another choice of orbitals often changes a share by 10 to 60% of itself."}, "notes": ["Our DFT code projects the states on free atoms' orbitals, made orthogonal by Löwdin's method, and our own script averages over energy, so counts and shares are approximate.", "A shell's centre is the mean energy of the middle 80% of its filled states, over all its element's atoms, and its marks are the means around their 10% and 90% points. Its count includes its share of the bonds, so a formally empty shell has one too.", "Energies are from the valence-band top, and states are counted down to −12 eV, or −17 for Ba 5p and Cl 3p. A shell may have gaps between its marks, so its centre is a mean and needn't be a level. Weight in a distant band can pull a mark far out, and the centre too.", "The U lowers the filled states of the shell that it acts on and raises the empty ones, so these figures depend on its size.", "The shares of the highest filled and the lowest empty state are means over any states that are degenerate with them. Those within 0.3 eV can differ, since a flatter band nearby can outweigh that state.", "The rest of the states lies in shells that aren't named, such as most elements' outer s, or in no orbital, as between the atoms. Most metals' empty p shells aren't projected on, so their neighbours' counts and shares take in part of that weight.", "The empty d shell of Ba is projected on for the shares, and not for the counts.", "The d shell of Ba is wide enough to take in part of the neighbours' states, so its weight in the filled states can be too high.", "These states are calculated without spin–orbit coupling, which would split Ba 5p.", "The remaining notes are on the crystal's structure and ground state.", "In our tests on five chlorides and bromides, the gap in r²SCAN with a U was up to 1.5 eV too narrow.", "r²SCAN+U+rVV10 can choose the wrong magnetic order, or give one to a crystal that really has none."], "caution": "The crystal's structure or ground state is in some doubt; see the notes after the results.", "values": {"filled_shells": {"Ba 5p": {"electrons_per_atom": 6.0, "centre_eV": -10.75, "lower_mark_eV": -11.1, "upper_mark_eV": -10.5}, "Cu 3d": {"electrons_per_atom": 9.3, "centre_eV": -3.29, "lower_mark_eV": -4.6, "upper_mark_eV": -1.4}, "Cl 3p": {"electrons_per_atom": 5.7, "centre_eV": -1.59, "lower_mark_eV": -3.3, "upper_mark_eV": -0.5}}, "shares_within_0.3_eV_of_the_valence_band_top_percent": {"Cl 3p": 84, "Cu 3d": 13, "Ba 5d": 1, "the rest": 1}, "shares_within_0.3_eV_of_the_conduction_band_bottom_percent": {"Cu 3d": 54, "Cl 3p": 42, "Ba 5d": 1, "the rest": 2}, "shares_of_the_highest_filled_state_percent": {"Cl 3p": 90, "Cu 3d": 9, "the rest": 1}, "shares_of_the_lowest_empty_state_percent": {"Cu 3d": 54, "Cl 3p": 42, "the rest": 3}, "other_spins_edge_below_the_valence_band_top_eV": 0.07, "other_spins_edge_above_the_conduction_band_bottom_eV": 4.09, "top_and_bottom_have_opposite_spins": true}, "structure": {"cell": {"a": 6.364, "b": 8.148, "c": 11.246, "beta": 123.09}, "sites": [["Ba", "4e", 0.2911, 0.1112, 0.7365], ["Cu", "2a", 0, 0, 0], ["Cl", "4e", 0.1597, 0.0128, 0.2383], ["Cl", "4e", 0.2227, 0.6881, 0.0484], ["Cl", "4e", 0.3469, 0.1483, 0.0371]], "relaxed_in": "r²SCAN+U+rVV10 (U = 3 eV on Cu)", "starting_structure": "a calculated one from the Alexandria database"}, "ground_state": {"method": "r²SCAN+U+rVV10", "program": "our DFT code", "energy_above_hull_meV_per_atom": 10, "magnetic_order": "ferromagnetic", "kind_of_order_is_decided_in_this_method": false}, "notes_on_the_results": {"notes": ["The highest energy at which Ba 5p holds most of the states is −10.36 eV, and the next band begins 5.10 eV above that.", "The remaining notes are on the crystal's structure and ground state.", "The magnetic order is undecided, since the lowest states are too close to rank with confidence.", "The electrons with a U may settle in several states, and this is the lowest that a search found in this cell."]}, "run_times": {"this_property": ["Our DFT code, r²SCAN+U+rVV10 single point with density of states, 2 runs (18 atoms, 36 k-points, 378-point k-mesh for the density of states, spin-polarised): 1.8 to 3.0 min each on 16 vCPUs (Intel Xeon).", "Of these, the runs added for the analysis of the shells (methods run: r²SCAN+U+rVV10) used 29 vCPU-minutes.", "Of these, the runs added for the analysis of the band edges (methods run: r²SCAN+U+rVV10) used 47 vCPU-minutes.", "A calculation may also rest on runs that weren't added for it."]}}